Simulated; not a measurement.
{"formula": "LaPdSn5", "space_group": "P4/mmm", "property": "orbital make-up of the electronic states", "method": {"name": "r²SCAN, with Löwdin's projections of the states", "program": "our DFT code", "known_error": "In our tests on 61 crystals, our DFT code and VASP agreed within 0.05 eV on a centre and 1 point on a share nine times in ten, but another choice of orbitals often changes a share by 10 to 60% of itself, and typically moves a centre by 0.1 eV, or by 0.3 for an early metal's d and 0.7 for a metal's p."}, "notes": ["Our DFT code projects the states on free atoms' orbitals, made orthogonal by Löwdin's method, and our own script averages over energy, so counts and shares are approximate.", "A shell's centre is the mean energy of the middle 80% of its filled states, over all its element's atoms, and its marks are the means around their 10% and 90% points. Its count includes its share of the bonds, so a formally empty shell has one too.", "Energies are from the Fermi level, and states are counted down to −12 eV, or −17 for La 5d, Sn 5s and Sn 5p. A shell may have gaps between its marks, so its centre is a mean and needn't be a level. Weight in a distant band can pull a mark far out, and the centre too.", "Densities of states are of both spins, and are converged to about 5%, except beside narrow peaks and in dips. Those at the Fermi level are averaged over about 0.1 eV, so beside a steep edge they take in its tail.", "The rest of the states lies in shells that aren't named, such as most elements' outer s, or in no orbital, as between the atoms. Most metals' empty p shells aren't projected on, so their neighbours' counts and shares take in part of that weight.", "The d shell of La is wide enough to take in part of the neighbours' states, so its weight in the filled states and at the Fermi level can be too high.", "The f shell of La is empty in the free atom, so its count is mixed in from other states, and its weight in the filled states and at the Fermi level depends much on the projection.", "These states are calculated without spin–orbit coupling, which would split Sn 5p.", "The remaining notes are on the crystal's structure and ground state.", "r²SCAN puts grey tin, the reference for Sn, about 0.1 eV per atom too far below white tin, the metal (against the real difference in Mehl et al., arXiv:2010.07168). So a metal's formation energy can be about 0.1 eV too high for each Sn atom, as our fit to measured intermetallics also finds, with a wide scatter. That changes its energy above the hull only where elemental Sn is a competing phase."], "structure": {"cell": {"a": 4.777, "c": 7.888}, "sites": [["La", "1a", 0, 0, 0], ["Pd", "1b", 0, 0, 0.5], ["Sn", "1c", 0.5, 0.5, 0], ["Sn", "4i", 0, 0.5, 0.3057]], "relaxed_in": "r²SCAN", "starting_structure": "a calculated one from the Alexandria database"}, "values": {"filled_shells": {"La 5d": {"electrons_per_atom": 2.3, "centre_eV": -3.24, "lower_mark_eV": -7.8, "upper_mark_eV": -0.5}, "La 4f": {"electrons_per_atom": 0.3, "centre_eV": -1.37, "lower_mark_eV": -4.3, "upper_mark_eV": -0.2}, "Pd 4d": {"electrons_per_atom": 9.3, "centre_eV": -3.82, "lower_mark_eV": -5.3, "upper_mark_eV": -2.2}, "Sn 5s": {"electrons_per_atom": 1.5, "centre_eV": -7.23, "lower_mark_eV": -9.7, "upper_mark_eV": -2.0}, "Sn 5p": {"electrons_per_atom": 2.4, "centre_eV": -3.2, "lower_mark_eV": -7.6, "upper_mark_eV": -0.7}}, "states_at_the_fermi_level_per_eV_per_atom": 0.53, "mean_states_per_eV_per_atom_in_ranges_from_the_fermi_level": {"−1.5 to 0 eV": 0.47, "−0.3 to 0 eV": 0.47, "0 to 0.3 eV": 0.47, "0 to 1.5 eV": 0.61}, "shares_at_the_fermi_level_percent": {"Sn 5p": 53, "Sn 5s": 15, "La 5d": 14, "Pd 4d": 7, "La 4f": 5, "the rest": 5}, "states_at_the_fermi_level_per_eV_per_atom_of_its_element": {"La 5d": 0.53, "La 4f": 0.2, "Pd 4d": 0.27, "Sn 5s": 0.11, "Sn 5p": 0.39}}, "ground_state": {"method": "r²SCAN", "program": "our DFT code", "energy_above_hull_meV_per_atom": 115, "magnetic_order": "none"}, "notes_on_the_results": {"notes": ["Within 1.5 eV of the Fermi level the density of states, per eV and atom and averaged over about 0.1 eV, is highest (0.86) at the upper end of that range. Within 1.5 eV of the Fermi level it is lowest (0.33) at −0.75 eV."]}, "run_times": {"this_property": ["Our DFT code, r²SCAN single point with density of states (7 atoms, 320 k-points, 1,764-point k-mesh for the density of states): 14 s on 16 vCPUs (AMD EPYC)."]}}